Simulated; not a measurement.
{"formula": "K2RhBr2Cl4", "space_group": "I4/mmm", "property": "optical response and colour of a metal", "method": {"name": "r²SCAN+rVV10", "program": "dft", "known_error": "In our tests on 21 metals, its reflectance near 633 nm missed the measured one by 4 percentage points in the median, but by 19 to 28 in copper, TiN and AuAl₂, and in an earlier test by 38 in VN."}, "notes": ["The spectrum is that of independent particles, without local fields or spin–orbit coupling. The free electrons' damping isn't calculated, but taken as 0.1 eV. The transitions between bands are smeared by 0.1 eV, and their lifetimes, which would smooth peaks and dips, are left out.", "A reflectance is a flat surface's at normal incidence, and the colour is that of its mirror reflection in daylight. They and ε are means over polarisations. The film is free-standing and has that mean ε, and the sunlight is AM1.5G. The sphere is far smaller than the wavelength, and a value for a range is a mean over photon energy.", "These are the figures of the magnetic order that is given, and can change much with that order. The plasma energy and colour can be far off if the moments are false.", "The lowest plasmon is taken as the first energy at which ε₁ rises through zero with an ε₂ under 2, or under 5 if that zero is sharp. The strongest peak of energy loss can lie far higher.", "The remaining notes are on the crystal's structure and ground state.", "Without a U, r²SCAN+rVV10 can turn an insulating oxide or halide with moments into a metal.", "r²SCAN+rVV10 can give a metal moments that are too large, or that the real one lacks, and can choose the wrong order."], "caution": "The crystal's structure or ground state is in some doubt; see the notes after the results.", "values": {"unscreened_plasma_energy_of_free_electrons_eV": 1.46, "least_unscreened_plasma_energy_over_polarisations_eV": 1.32, "polarisation_of_plasmon_and_onset": "along c", "lowest_plasmon_eV": 0.76, "interband_onset_eV": null, "width_of_clear_window_above_plasmon_eV": 1.6, "reflectance_percent": {"450 nm": 23, "550 nm": 16, "633 nm": 14, "650 nm": 13}, "permittivity_at_633_nm": {"ε1": 4.7, "ε2": 0.28}, "interband_ε2": {"0.5 eV": 0.59, "0.75 eV": 0.66, "1 eV": 0.46, "1.25 eV": 0.29, "1.5 eV": 0.25, "2 eV": 0.25, "3 eV": 5.6, "5 eV": 3.0}, "colour_CIELAB": {"L*": 47, "a*": 1, "b*": -13, "C*": 13}, "sunlight_absorbed_by_an_opaque_piece_percent": 85, "daylight_through_a_10_nm_film_percent": 89, "width_of_hyperbolic_range_eV": 0.0, "absorption_of_a_small_sphere_in_water_um2_per_um3": {"400 to 700 nm": 4.7, "700 to 1350 nm": 1.3}, "mean_interband_ε2_from_800_to_2500_nm": 0.45}, "structure": {"cell": {"a": 7.055, "c": 9.364}, "sites": [["K", "4d", 0, 0.5, 0.25], ["Rh", "2a", 0, 0, 0], ["Br", "4e", 0, 0, 0.2612], ["Cl", "8h", 0.2337, 0.2337, 0]], "relaxed_in": "r²SCAN+rVV10", "starting_structure": "a calculated one from the Alexandria database"}, "ground_state": {"method": "r²SCAN+rVV10", "program": "dft", "energy_above_hull_meV_per_atom": 35, "magnetic_order": "ferromagnetic"}, "notes_on_the_results": {"notes": ["The free electrons' plasma energy is 1.46 eV (1.3 across c and 1.7 along c). The plasmon is given for light polarised along c, where the crystal conducts best. With the transitions between bands, the lowest plasmon lies at 0.76 eV, where that polarisation's ε₁ rises through zero and ε₂, with the free electrons' part, is 1.6. By axis, the lowest plasmons are: 0.64 eV across c and 0.76 eV along c.", "Up to 8 eV, the mean ε₂ of the transitions between bands has local peaks of 5.4 at 3.0 eV and 3.1 at 5.1 eV. For light polarised along c, the ε₂ of the transitions between bands is already over 1 at 0.3 eV, the lowest energy that is looked at, so no onset is given. But it falls under 1 higher up. Counting only energies below 5 eV, it stays there longest from 0.42 eV, and that stretch ends at 2.37 eV. It stays under 1 from the plasmon up to 2.37 eV, which is a clear window of 1.60 eV.", "At 633 nm, depending on the polarisation, it reflects 13% across c and 16% along c, a contrast of 3 points.", "Between 0.5 and 5 eV, a small sphere of it in water absorbs with its most prominent peak at 3.52 eV, where its cross-section for each volume is 36 μm² per μm³ and ε is 0.25 + 4.0i for the polarisation that absorbs most. The sphere's plasmon needs ε₁ near −3.5 and a small ε₂.", "From 0.64 eV to 0.76 eV, ε₁ is negative for one polarisation and positive for another. But to count as hyperbolic it has to be larger in size than ε₂ in both, and no such range is 0.05 eV wide. Within that stretch it comes nearest at 0.69 eV, where ε is 0.64 + 1.0i across c and −1.0 + 1.8i along c.", "The remaining notes are on the crystal's structure and ground state.", "The ground state leaves out spin–orbit coupling, which is strong on Rh, and can change or remove the moments, and with them the order and any gap."]}, "run_times": {"this_property": ["r²SCAN+rVV10 single point with independent-particle optics (9 atoms, 384 k-points, 192-point k-mesh for the optics, 109 bands, k·p interpolation between the k-points, spin-polarised): 52 s on 16 vCPUs (Intel Xeon)."]}}